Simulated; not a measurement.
{"formula": "MnNi3", "space_group": "C2/m", "property": "relaxed structure and formation energy", "method": {"name": "r²SCAN", "program": "dft", "known_error": "On magnetic metals in our tests, it missed measured formation enthalpies by 0.08 eV per atom and volumes by 2% on average. Its competing phases and elements may have used any of our builds. Put on one zero, their energies agreed within 0.13 meV per atom in nine of ten, but about one magnetic run in fifty ended in another state."}, "notes": ["A learned potential took the relaxation's first steps, and DFT finished it. No distortion of lower symmetry was looked for, except any that an order of spins or orbitals brings, so the crystal may be unstable against one.", "The hull is built from a list of measured and predicted phases of these elements, in the same method. Most of those were relaxed by a learned potential and then loosely by DFT, which in a few left the potential's cell as it was.", "In our tests the cohesive energies of 22 transition metals missed by 0.4 eV per atom on average, and a compound carries its elements' errors in proportion.", "The states at the Fermi level are averaged over about 0.1 eV.", "A label such as Ni1 counts that element's sites, in the structure's order.", "The formation energy is relative to antiferromagnetic δ-Mn (lower in r²SCAN than its usual form) and ferromagnetic fcc Ni.", "r²SCAN can give a metal moments that are too large, or that the real one lacks, and can choose the wrong order."], "structure": {"cell": {"a": 8.311, "b": 2.582, "c": 4.306, "beta": 101.39}, "sites": [["Mn", "2a", 0, 0, 0], ["Ni", "2d", 0, 0.5, 0.5], ["Ni", "4i", 0.2478, 0, 0.7373]], "relaxed_in": "r²SCAN", "before_relaxation": {"source": "a calculated one from the Alexandria database", "space_group": "C2/m", "cell": {"a": 8.357, "b": 2.585, "c": 4.329, "beta": 101.09}, "sites": [["Mn", "2a", 0, 0, 0], ["Ni", "2d", 0, 0.5, 0.5], ["Ni", "4i", 0.2488, 0, 0.7436]]}}, "values": {"formation_energy_eV_per_atom": -0.095, "energy_above_hull_meV_per_atom": 108, "cohesive_energy_eV_per_atom": 4.39, "band_gap_eV": 0.0, "states_at_fermi_level_per_eV_per_atom": 0.76, "unenhanced_sommerfeld_coefficient_mJ_per_K2_per_mol_of_atoms": 1.79, "density_g_per_cm3": 8.47, "volume_Å3_per_atom": 11.32, "magnetic_order": "ferromagnetic", "kind_of_order_is_decided_in_this_method": true, "net_moment_μB_per_formula_unit": 5.74, "dimensions_of_bonding": 3, "is_polar": false, "nearest_neighbours_Å": {"Ni–Ni": 2.42, "Mn–Ni": 2.51}, "neighbours": {"Mn": "10 Ni (4 at 2.51, 4 at 2.53 and 2 at 2.54 Å) and 2 Mn at 2.58 Å [cuboctahedron]", "Ni1": "8 Ni (4 at 2.47, 2 at 2.51 and 2 at 2.58 Å) and 4 Mn at 2.51 Å [cuboctahedron]", "Ni2": "9 Ni at 2.42 to 2.60 Å and 3 Mn (2 at 2.53 and 1 at 2.54 Å) [cuboctahedron]"}, "lowest_mixture_of_other_formulas": [{"formula": "MnNi5", "space_group": "Cmmm", "share_of_atoms": 0.75, "formation_energy_eV_per_atom": -0.129, "structure_is_from": "Alexandria"}, {"formula": "MnNi", "space_group": "Pm-3m", "share_of_atoms": 0.25, "formation_energy_eV_per_atom": -0.292, "structure_is_from": "the Materials Project"}], "energy_above_that_mixture_meV_per_atom": 75}, "measured": ["Measured on Ni3Mn (ordered fcc, Pm-3m): band gap 0 eV (metallic, no gap).", "Measured on MnNi3 (Cu3Au type (L1_2), Pm-3m): saturation moment per atom 1.02 μB.", "Measured on Ni3Mn (Pm-3m): saturation moment per atom 1.015 μB (ordered, annealed 3 weeks at 470 C, extrapolated to infinite field and 0 K, specific magnetization).", "Measured on MnNi3 (Pm-3m): volume 11.60 Å³/atom (diffraction)."], "notes_on_the_results": {"notes": ["The crystal lies 108 meV per atom above another structure of this formula, a measured one (COD 1523338) in space group Pm-3m. That structure has a formation energy of −0.203 eV per atom and 11.2 Å³ per atom, and is listed with 4 atoms in its primitive cell. On its own mesh of k-points, that structure's gap is zero in r²SCAN."]}, "run_times": {"relaxation_and_ground_state": ["The learned potential PET-OMat, first guess at the structure, which DFT may not use (4 atoms): 8 s on 4 vCPUs (Intel Xeon).", "r²SCAN single point, 4 runs (4 atoms, spin-polarised): from 11 s (216 k-points) to 27 s (972 k-points, light settings) on 4 vCPUs (Intel Xeon), summing to 87 s.", "r²SCAN single point, 11 runs (spin-polarised): from 8 s to 3.8 min (both of those: 16 atoms, 256 k-points, light settings) on 16 vCPUs, summing to 8.6 min.", "r²SCAN relaxation, 4 runs (spin-polarised): from 15 s (16 atoms, 224 k-points, 5 steps) to 34 s (8 atoms, 441 k-points, 6 steps) on 16 vCPUs, summing to 96 s.", "r²SCAN single point with band energies, 2 runs (4 atoms, 5,120 k-points, bands at 676 k-points, spin-polarised): 44 to 48 s each on 16 vCPUs (Intel Xeon).", "Together these used 3.2 vCPU-hours."]}}